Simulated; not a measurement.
{"formula": "Ga4AlSb5", "space_group": "R3m", "property": "point defect", "of": {"defect": "Mn on Ga's site", "site": ["Ga", "3a", 0, 0, 0.2004]}, "method": {"name": "HSE06 supercell at one k-point, with the atoms held where r²SCAN+rVV10 left them after a search in PBEsol, and corrected for its size", "program": "VASP 6.6.1, with our DFT code for the band gap and the permittivities, and pydefect 0.10.1 for the correction", "known_error": "Twelve levels of V to Ni in five semiconductors, none an oxide or halide, lay 0.2 eV too near the valence band on average and up to 0.75."}, "notes": ["Charges from +4 to −4 were calculated, in a supercell of 70 atoms whose images lie 11.4 Å apart. There, at one mean-value k-point, away from Γ, VASP relaxed 53 defect structures with PBEsol, and then, with r²SCAN+rVV10, the best at each charge that the defect held. A relaxation stops, often at its first step in the second functional, once it is predicted to gain under 4 meV more in the first or 8 meV in the second, and that gain is counted. One that runs out of steps may have up to 50 meV left. The size correction (after Kumagai and Oba) uses a static permittivity of 15.0 to 15.2 by axis. Of three sites it is on the one that is lowest at a charge of +4, by 0.03 and 0.07 eV in PBEsol. Its other charges were started only there, and on another site its levels may differ. Of the four sites that Ga has, only three were calculated.", "Where Mn has a partly filled d or f shell, its levels are less sure, since its structures and spins come from semilocal functionals, and a hybrid too can misplace such a shell.", "Only the nearest neighbours are listed, so longer bonds may be left out.", "The remaining notes are on the crystal's structure and ground state.", "Without spin–orbit coupling, a narrow gap in r²SCAN+rVV10 of a compound of Sb, Te, Hg or Tl can be too wide as well as too narrow.", "With spin–orbit coupling a gap in r²SCAN+rVV10 is usually too narrow, so it needn't be nearer the real one than the gap without."], "caution": "Some of these results are doubtful; see the notes after them.", "structure": {"cell": {"a": 4.325, "c": 52.961}, "sites": [["Ga", "3a", 0, 0, 0], ["Ga", "3a", 0, 0, 0.2004], ["Ga", "3a", 0, 0, 0.3998], ["Ga", "3a", 0, 0, 0.6002], ["Al", "3a", 0, 0, 0.8], ["Sb", "3a", 0, 0, 0.0499], ["Sb", "3a", 0, 0, 0.2503], ["Sb", "3a", 0, 0, 0.4498], ["Sb", "3a", 0, 0, 0.6501], ["Sb", "3a", 0, 0, 0.8504]], "relaxed_in": "r²SCAN+rVV10", "starting_structure": "a guess, made by putting other elements into another crystal's structure, and relaxing or resizing it with learned potentials"}, "values": {"host_band_gap_eV": 0.96, "stable_charges": [0, -1], "transition_levels": [{"charges": "0/-1", "above_valence_band_eV": null, "below_conduction_band_eV": null}]}, "ground_state": {"method": "r²SCAN+rVV10", "program": "our DFT code", "energy_above_hull_meV_per_atom": 1, "magnetic_order": "none"}, "notes_on_the_results": {"notes": ["VASP then ran HSE06 on three of the defect's structures and on the perfect cell, with the atoms held. Those are the states that were stable in r²SCAN or might become so, with any other spin that lay lowest in PBEsol but that neither of the two could hold, and the hybrid hasn't tested any other charge. The valence-band top is the perfect cell's highest level, moved by r²SCAN's step from its k-point to the true top, and the gap of 1.0 eV is HSE06's by our DFT code. These values leave out spin–orbit coupling, which narrows the ground state's gap by 0.21 eV.", "A carrier is widely spread in the hybrid. In so small a cell its exchange with itself and the size correction then make its level too deep, so that isn't settled. In our tests such acceptors came out 0.15 to 0.35 eV deeper than measured.", "As the Fermi level rises through the gap, the defect's charge goes from 0 to −1. (0/−1) isn't settled, and came out 0.07 eV above the valence-band top and 0.89 eV below the conduction-band bottom. No positive state was found to be stable in the gap (though the crossing (+1/0) lies only 0.38 eV inside the valence band).", "Counting from the valence-band top, the study from r²SCAN+rVV10's energies, in the same gap, has (0/−1) at 0.02 eV.", "At a charge of 0, with four unpaired electrons and 89% of the atoms' spin on one Mn, it has 4 Sb at 2.67 Å, where Ga had 4 Sb at 2.65 Å. At a charge of −1, with five unpaired electrons and 95% of the atoms' spin on one Mn, it has 4 Sb at 2.68 Å, where Ga had 4 Sb at 2.65 Å.", "At a charge of 0 a carrier has a wide orbital, which in so small a cell gains up to 0.07 eV too much by exchange with itself, so it may be bound that much less."]}, "run_times": {"this_property": ["Our DFT code, r²SCAN single point, 2 runs (10 atoms): 9 s (49 k-points) and 15 s (169 k-points) on 4 vCPUs (AMD EPYC).", "Our DFT code, r²SCAN single point with band energies, 3 runs (10 atoms, 100 k-points): from 14 s (bands at 7 k-points) to 27 s (bands at 55 k-points) on 4 vCPUs (AMD EPYC), summing to 57 s.", "Our DFT code, HSE06 single point with band energies (10 atoms, 64 k-points, bands at 2 k-points): 2.0 min on 16 vCPUs (AMD EPYC).", "Our DFT code, r²SCAN DFPT Γ-point phonons, permittivity and Born charges with their ground state (10 atoms, 169 k-points, further k-points of its own for the field's response): 4.4 min on 16 vCPUs (AMD EPYC).", "pydefect, finite-size charge corrections, 58 runs: 2 to 4 s each on 4 vCPUs, summing to 2.6 min.", "Its runs, timed or not, include those on the perfect crystal, and the semilocal search for the defect's structures."]}}